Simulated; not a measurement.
{"title": "Diffusion of Ti through Ta₂C, by Ta vacancies", "series": ["Guests in Ta₂C, on the Ta site", "Ti in conducting carbides, on a metal's site"], "method": "Plane-wave PAW DFT in our DFT code, in a neutral periodic cell of the ideal crystal, of fixed size, at 0 K, with no zero-point energy or spin–orbit coupling. The learned potentials PET-MAD-S 1.6 and PET-OMat-S 1.0 proposed starting structures, and give none of the values. r²SCAN relaxed them with quicker settings: a 2×2×2 k-mesh, a smearing of 0.2 eV, coarser grids, larger cores for a host's late metals, and plane waves that fade out around 390 eV. r²SCAN's energies are single points at those structures, on a 6×6×6 mesh (interpolated from a coarser one) with that cutoff at 390 eV and a search for lower electronic and magnetic states, and are extrapolated from a smearing of 0.1 eV to none. PBEsol, RPBE and optB86b-vdW gave single points on the coarse mesh, with spin only where r²SCAN has moments and with those structures stretched to each one's own lattice, and take r²SCAN's correction for the mesh. Tantalum has 13 valence electrons. ", "search": "As the barrier was high, each potential led a search of its own. In the one that is kept, the potential found 26 forms and tried 153 paths between them. Over both, r²SCAN made 37 relaxations, screened the saddles that could matter by single points, and made 25 climbing-image elastic bands, from bent starts. No saddle's vibrations were calculated. The search allows one vacancy, within 5.5 Å of the guest, and at most one host atom on a wrong site, so it leaves out clusters of vacancies. This is diffusion through the perfect lattice, while in a real film grain boundaries are often much faster.", "definitions": "The migration barrier is the highest saddle of the lowest path found on which the guest can travel without end, over the defect's lowest form. The pair has to travel as a whole, so the vacancy must also get round the guest, or leave it and come back. A binding energy is positive where the two attract. The activation energies are the highest saddle over the lone guest on its site, with and without the cost of making the vacancy, and hold at low temperature while few guests are paired. But where a vacancy costs less than the binding energy, most guests on these sites are paired in equilibrium, so the one with equilibrium vacancies counts from the pair, and equals the migration barrier. Clusters aren't allowed for. A guest that prefers another sort of site has to pay that difference too. A removed host atom goes to a reservoir at either of two limits. Each is where the host meets that pure element (body-centred cubic Ta; diamond) or, if that comes first, where the other element's vacancies cost nothing. Each method has its own limits, which are named as in r²SCAN. These are outer bounds, which ignore antisites, the host's other compounds and any that the guest would form. A relaxation volume is by how much the defect would swell the crystal at a fixed shape (which the bulk modulus also assumes), and directions are on the conventional cell's three axes.", "known_errors": "Against measurements, the main method's activation energies with equilibrium vacancies, taken at a pure element's chemical potential or midway between the two and not at these records' narrower limits, were 51% off on average (2.25 eV, and at worst 101% too high, for Mo in MoSi₂) for 10 cases in TiC, ZrC, NbC, NiAl, MoSi₂, TiSi₂, CoSi₂ and TiN, and 9 were too high. That misses our mark for the values. The other functionals erred alike. The cell's size and the search's limits explain a part. The rest, which wasn't tested, is probably that real samples are off stoichiometry, and diffuse by clusters of defects or along boundaries. So diffusion in a real film may be many decades faster. The barrier wasn't checked apart from the other terms. In tests, a final mesh 1.6 times as dense moved 9 barriers by 0.01 eV on average (0.4% of their size, and 0.03 eV at most), and 21 vacancies' formation energies by 0.03 eV on average (1.4% of their size, and 0.13 eV at most). Cells of twice the size moved 14 barriers by 0.09 eV on average (3.0% of their size, and 0.39 eV at most), and 12 vacancies' formation energies by 0.07 eV on average (2.3% of their size, and 0.29 eV at most). VASP in our DFT code's place moved 7 barriers by 0.01 eV on average (0.3% of their size, and 0.02 eV at most), and 4 vacancies' formation energies by 0.01 eV on average (0.3% of their size, and 0.02 eV at most). The search can miss a lower path or form. Of 53 routes that a test searched again, twice as hard and with other potentials, 4 ended with a saddle or a resting form over 0.1 eV lower, and 2 with one that much higher, by up to 23% of the barrier. Binding energies are less sure in proportion. The denser mesh moved 7 of them by 0.03 eV on average (9% of their size, and 0.06 eV at most), and the larger cells moved 10 by 0.04 eV (10%, and 0.14 eV at most).", "host": {"name": "Ta₂C", "structure": "anti-CdI₂ type", "space_group": "P-3m1 (164)", "r²SCAN lattice constants, Å": [3.11, 3.11, 4.942], "r²SCAN bulk modulus, GPa": 270, "supercell": "108 sites, at least 11.85 Å from their images", "formation energy, eV per atom": {"r²SCAN": -0.73, "PBEsol": -0.67, "RPBE": -0.66, "optB86b-vdW": -0.66}, "r²SCAN mean Bader charges, e": {"Ta": 1.0, "C": -2.01}, "r²SCAN chemical potentials, in eV from the pure elements'": {"Ta-rich": {"Ta": 0.0, "C": -2.19}, "C-rich": {"Ta": -1.1, "C": 0.0}}}, "values": {"migration barrier, eV": {"r²SCAN": 3.35, "PBEsol": 3.38, "RPBE": 3.26, "optB86b-vdW": 3.21}, "vacancy's formation energy, eV": {"against pure Ta": {"r²SCAN": 5.46, "PBEsol": 5.68, "RPBE": 5.16, "optB86b-vdW": 5.49}, "Ta-rich": {"r²SCAN": 5.46, "PBEsol": 5.68, "RPBE": 5.16, "optB86b-vdW": 5.49}, "C-rich": {"r²SCAN": 4.36, "PBEsol": 4.68, "RPBE": 4.17, "optB86b-vdW": 4.5}}, "activation energy with equilibrium vacancies, eV": {"Ta-rich": {"r²SCAN": 8.74, "PBEsol": 8.9, "RPBE": 8.29, "optB86b-vdW": 8.58}, "C-rich": {"r²SCAN": 7.65, "PBEsol": 7.9, "RPBE": 7.3, "optB86b-vdW": 7.59}}, "binding energy of the lowest pair, eV": {"r²SCAN": 0.06, "PBEsol": 0.16, "RPBE": 0.12, "optB86b-vdW": 0.12}, "activation energy at a fixed concentration of vacancies, eV": {"r²SCAN": 3.29, "PBEsol": 3.22, "RPBE": 3.13, "optB86b-vdW": 3.09}, "r²SCAN binding energy of a pair 5.34 Å apart, eV": -0.03, "directions": "That barrier is for travel within the (0 0 1) plane or any equivalent. A vacancy that goes further than 5.5 Å from the guest wasn't tried, and might open more directions at that barrier.", "migration barrier in all three dimensions (an upper bound), eV": {"r²SCAN": 4.16, "PBEsol": 3.94, "RPBE": 3.81, "optB86b-vdW": 3.89}}, "rates": {"about": "Each is log₁₀ of a rate in s⁻¹, as ν exp(−E/kT) with that functional's energy. ν is 3.1 THz, the frequency in a sine-shaped well of the limiting hop's r²SCAN height, length and mass. That leaves out the entropy and the number of equivalent hops, which can add two or more decades, and an error of 0.1 eV is 0.75 decades at 400 °C.", "one pair's passages over the highest saddle": {"100 °C": {"r²SCAN": -32.7, "PBEsol": -33.2, "RPBE": -31.5, "optB86b-vdW": -30.9}, "400 °C": {"r²SCAN": -12.6, "PBEsol": -12.8, "RPBE": -11.9, "optB86b-vdW": -11.5}, "800 °C": {"r²SCAN": -3.2, "PBEsol": -3.4, "RPBE": -2.8, "optB86b-vdW": -2.6}}}, "the lowest form, in r²SCAN": {"form": "The guest is on a site of Ta, 0.04 Å from its centre. Empty site: Ta (3.1 Å from the guest).", "guest's nearest atoms' distances, Å": {"C": [2.15, 2.16, 2.16]}, "guest's moment, μB": 0.27, "relaxation volume, Å³": -3.3, "atoms around the guest (x y z from it, Å)": "C -1.54 -0.89 1.21; C 1.55 -0.90 1.21; C 0.00 1.79 1.21; Ta -1.55 0.89 2.46; Ta 0.00 -1.79 2.46; Ta 1.55 0.89 2.46; Ta -1.53 0.93 -2.50; Ta 0.04 -1.79 -2.50; Ta -1.54 2.68 -0.05; Ta 1.55 -2.67 -0.05; Ta -3.09 0.01 -0.05; Ta -1.54 -2.68 -0.05; Ta 1.55 2.70 -0.04; Ta 3.11 -0.01 -0.04"}, "the highest saddle, in r²SCAN": {"on a hop in which": "an atom of Ta moves 3.01 Å", "that atom's nearest atoms' distances, Å": {"Ta": [2.74, 2.75, 2.75, 2.76, 3.36, 3.37, 3.4], "C": [2.83, 2.84, 2.92, 2.93]}, "guest's nearest atoms' distances, Å": {"C": [2.12, 2.12, 2.16]}, "guest's moment, μB": 0.0, "relaxation volume, Å³": -4.0}, "path": {"about": "Energies here are r²SCAN's with the quicker settings, over form A, which is the lowest with the final ones. These hops can be repeated without end, and each round advances the guest by 1.56 Å along [0 1 0] on average.", "forms": {"A": {"energy, eV": 0.0, "form": "The guest is on a site of Ta, 0.04 Å from its centre. Empty site: Ta (3.1 Å from the guest)."}, "B": {"energy, eV": 0.13, "form": "The guest is on a site of Ta, 0.02 Å from its centre. Empty site: Ta (4.9 Å from the guest)."}, "C": {"energy, eV": 0.34, "form": "The guest is on a site of Ta, 0.09 Å from its centre. Empty site: Ta (3.0 Å from the guest)."}, "D": {"energy, eV": 0.85, "form": "The guest is on a site of Ta, 0.06 Å from its centre. Empty or shared sites: C (2.2 Å from the guest), Ta (3.1 Å from the guest). An atom of C (4.0 Å from the guest) lies off the sites, 2.12 Å from an atom of Ta."}, "E": {"energy, eV": 1.23, "form": "The guest is on a site of Ta, 0.07 Å from its centre. Empty or shared sites: C (2.2 Å from the guest), Ta (3.1 Å from the guest). An atom of C lies off the sites, 2.13 Å from the guest."}}, "hops": [{"from": "B", "to": "C", "in which": "an atom of Ta moves 3.01 Å"}, {"from": "C", "to": "D", "in which": "an atom of C moves 2.32 Å", "top, eV": null, "note": "Its top wasn't converged in DFT, but was judged to lie below the highest."}, {"from": "D", "to": "E", "in which": "the guest moves 3.05 Å", "top, eV": 3.28}, {"from": "E", "to": "C", "in which": "an atom of C moves 2.28 Å", "top, eV": null, "note": "Its top wasn't converged in DFT, but was judged to lie below the highest."}, {"from": "C", "to": "B", "in which": "an atom of Ta moves 3.01 Å"}]}, "run_times": ["r²SCAN relaxation of the perfect supercell, in our DFT code (108 atoms): 64 s on 16 vCPUs (AMD EPYC).", "r²SCAN single points at the full cutoff, on the fine mesh with a search for lower electronic states, and on the coarse mesh, in our DFT code, 3 runs (107 to 108 atoms): 446 to 657 s each on 16 vCPUs (AMD EPYC).", "single points in PBEsol, RPBE, optB86b-vdW, in our DFT code, 3 runs (107 to 108 atoms): 102 to 117 s each on 8 vCPUs (AMD EPYC).", "relaxations of a reference crystal or molecule in each functional, in our DFT code, 8 runs (1 to 8 atoms): 4 to 23 s each on 8 vCPUs (AMD EPYC).", "a search for forms and paths with the learned potential PET-OMat-S 1.0, which only proposes structures (107 atoms): 488 s on 8 vCPUs (Intel Xeon).", "a stretch of the search for the lowest path, which is many r²SCAN relaxations and elastic bands, in our DFT code, 9 runs (107 atoms): 4 to 5,268 s each on 16 vCPUs (AMD EPYC, Intel Xeon).", "a search for forms and paths with the learned potential PET-MAD-S 1.6, which only proposes structures (107 atoms): 1,802 s on 8 vCPUs (AMD EPYC).", "a stretch of the search for the lowest path, which is many r²SCAN relaxations and elastic bands, in our DFT code (107 atoms): 945 s on one H100.", "r²SCAN single points at the full cutoff, on the fine mesh with a search for lower electronic states, and on the coarse mesh, in our DFT code, 9 runs (107 atoms): 25 to 50 s each on one H100.", "single points in PBEsol, RPBE, optB86b-vdW, in our DFT code (107 atoms): 68 s on one H100.", "single points in HSE06, in our DFT code (107 atoms): 90 s on one H100.", "a search for single sites' forms with the learned potential PET-OMat-S 1.0, which only proposes structures, 2 runs (107 to 108 atoms): 41 to 214 s each on 4 vCPUs (Intel Xeon).", "r²SCAN relaxations of one site, in our DFT code, 2 runs (107 to 108 atoms): 155 to 220 s each on 8 vCPUs (AMD EPYC)."]}